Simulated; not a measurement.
{"formula": "Na4Ca2GeAs4", "space_group": "Cc", "property": "electric field gradients and quadrupole couplings", "method": {"name": "r²SCAN+rVV10", "program": "dft", "known_error": "In our tests on 74 crystals, 83 quadrupole couplings of various elements lay typically 10% from the measured ones, and within 25% four times in five, though small ones can be far off."}, "notes": ["The gradients are for atoms at rest. Vzz is the tensor's principal value of largest size. A coupling is the size of eQVzz/h, for the isotope's tabulated quadrupole moment Q (Stone, IAEA, INDC(NDS)-0833, 2021). A site's number counts its element's sites in the structure's order."], "caution": "Some of these results are doubtful; see the notes after them.", "values": {"sites": {"Na1": {"Vzz_1e21_V_per_m2": -1.08, "asymmetry": 0.63, "isotope": "23Na", "quadrupole_coupling_size_MHz": 2.7, "highest_NQR_line_MHz": 1.44}, "Na2": {"Vzz_1e21_V_per_m2": -0.77, "asymmetry": 0.95, "isotope": "23Na", "quadrupole_coupling_size_MHz": 1.95, "highest_NQR_line_MHz": 1.11}, "Na3": {"Vzz_1e21_V_per_m2": -0.34, "asymmetry": 0.49, "isotope": "23Na", "quadrupole_coupling_size_MHz": 0.849, "highest_NQR_line_MHz": 0.441}, "Na4": {"Vzz_1e21_V_per_m2": 0.79, "asymmetry": 0.94, "isotope": "23Na", "quadrupole_coupling_size_MHz": 1.99, "highest_NQR_line_MHz": 1.13}, "Ca1": {"Vzz_1e21_V_per_m2": 1.23, "asymmetry": 0.88, "isotope": "43Ca", "quadrupole_coupling_size_MHz": 1.22, "highest_NQR_line_MHz": 0.239}, "Ca2": {"Vzz_1e21_V_per_m2": 1.91, "asymmetry": 0.26, "isotope": "43Ca", "quadrupole_coupling_size_MHz": 1.89, "highest_NQR_line_MHz": 0.401}, "Ge": {"Vzz_1e21_V_per_m2": -2.41, "asymmetry": 0.8, "isotope": "73Ge", "quadrupole_coupling_size_MHz": 11.4, "highest_NQR_line_MHz": 1.8}, "As1": {"Vzz_1e21_V_per_m2": 20.2, "asymmetry": 0.09, "Vzz_axis": "towards a neighbouring Ge", "isotope": "75As", "quadrupole_coupling_size_MHz": 152, "highest_NQR_line_MHz": 76.0}, "As2": {"Vzz_1e21_V_per_m2": 21.7, "asymmetry": 0.11, "Vzz_axis": "towards a neighbouring Ge", "isotope": "75As", "quadrupole_coupling_size_MHz": 163, "highest_NQR_line_MHz": 81.7}, "As3": {"Vzz_1e21_V_per_m2": 17.2, "asymmetry": 0.1, "Vzz_axis": "along c (towards a neighbouring Ge)", "isotope": "75As", "quadrupole_coupling_size_MHz": 129, "highest_NQR_line_MHz": 64.8}, "As4": {"Vzz_1e21_V_per_m2": 21.2, "asymmetry": 0.04, "Vzz_axis": "towards a neighbouring Ge", "isotope": "75As", "quadrupole_coupling_size_MHz": 159, "highest_NQR_line_MHz": 79.6}}}, "structure": {"cell": {"a": 9.419, "b": 16.247, "c": 7.127, "beta": 92.23}, "sites": [["Na", "4a", 0, 0.0733, 0], ["Na", "4a", 0.075, 0.4234, 0.5514], ["Na", "4a", 0.0764, 0.2348, 0.7095], ["Na", "4a", 0.2922, 0.3531, 0.0259], ["Ca", "4a", 0.2834, 0.0227, 0.7071], ["Ca", "4a", 0.5008, 0.2384, 0.7123], ["Ge", "4a", 0.292, 0.1663, 0.3249], ["As", "4a", 0.0751, 0.0941, 0.4163], ["As", "4a", 0.2833, 0.3071, 0.4339], ["As", "4a", 0.2896, 0.1628, 0.9799], ["As", "4a", 0.4987, 0.0918, 0.4547]], "relaxed_in": "r²SCAN+rVV10", "starting_structure": "a guess, made by putting other elements into another crystal's structure, and relaxing or resizing it with learned potentials"}, "ground_state": {"method": "r²SCAN+rVV10", "program": "dft", "energy_above_hull_meV_per_atom": 0, "magnetic_order": "none"}, "notes_on_the_results": {"notes": ["By Löwdin's projections, As1's p orbital along the axis of Vzz holds 1.15 electrons, and the two across it 1.57 each on average; As2's p orbital along the axis of Vzz holds 1.13 electrons, and the two across it 1.60 each on average; As4's p orbital along the axis of Vzz holds 1.13 electrons, and the two across it 1.57 each on average. These counts move charge from anions to cations, so they compare only between sites with like neighbours, and to about 0.03 electron. In our tests such counts followed large changes of a gradient, but not always those of about 10%.", "Where the asymmetry is near 1, Vzz's sign and axis say little.", "The remaining notes are on the crystal's structure and ground state.", "At its size, the gap in r²SCAN+rVV10 is typically 20 to 40% too narrow, by our tests, and can be under half the real one."]}, "run_times": {"this_property": ["r²SCAN+rVV10 single point with electric field gradients (22 atoms, 80 k-points): 36 s on 16 vCPUs (Intel Xeon).", "r²SCAN+rVV10 single point (22 atoms, 80 k-points): 65 s on 16 vCPUs (Intel Xeon).", "Together these used 27 vCPU-minutes."]}}